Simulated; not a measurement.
{"formula": "Sr2Cu2CoO2Se2", "space_group": "I4/mmm", "property": "surface energy and band edges", "of": {"face": "(1 0 3)", "terminations": ["CoO, with SrCu at 0.82 Å beneath it as cut", "SrCu, with OSe2 at 0.87 Å beneath it as cut"]}, "method": {"name": "r²SCAN on a slab", "program": "dft", "known_error": "Magnets with a gap are untested, and on ten faces of other crystals ionisation energies were on average 0.8 eV too low in r²SCAN and 0.4 eV off in HSE06, and up to 1.7 and 1.1 too low."}, "notes": ["The slab was started in the crystal's magnetic order, and no other was tried at the face.", "The band edges are the crystal's own, and leave out the face's states in the gap, which either side may hold.", "The moments are sizes, for each element's outermost atoms, however deep those lie. Each is within a sphere whose radius is about 0.4 of its atom's shortest bond, so a change in that bond at the face changes the value by that alone.", "The slab's two sides differ, so its energy and stress are their means, and any pair of numbers is in the order of the terminations.", "The slab's atoms weren't shaken in DFT, so any distortion that orders the orbitals at the face may have been missed. In our tests with a U on six faces whose ions have a choice of orbitals, shaking lowered two surface energies, by 12 and 23%.", "The slab is bare and stoichiometric. A learned potential (PET-OMat) chose its cut and starting positions, from which r²SCAN relaxed it, with its middle held. A reconstruction may have been missed.", "The remaining notes are on the crystal's structure and ground state.", "r²SCAN can choose the wrong magnetic order, or give one to a crystal that really has none."], "caution": "The crystal's structure or ground state is in some doubt; see the notes after the results.", "structure": {"cell": {"a": 4.031, "c": 18.382}, "sites": [["Sr", "4e", 0, 0, 0.4119], ["Cu", "4d", 0, 0.5, 0.25], ["Co", "2a", 0, 0, 0], ["O", "4c", 0, 0.5, 0], ["Se", "4e", 0, 0, 0.1689]], "relaxed_in": "r²SCAN", "starting_structure": "a measured one from the Crystallography Open Database", "slab": {"atoms": 108, "thickness_A": 20.2, "surface_cell": {"a": 8.06, "b": 11.19, "gamma": 79.6}}}, "values": {"mean_surface_energy_J_per_m2": 0.72, "ionisation_energy_eV": [3.99, 3.23], "electron_affinity_eV": [2.7, 1.95], "filled_surface_states_above_valence_top_eV": 0.33, "mean_tensile_surface_stress_averaged_over_directions_N_per_m": 0.9, "outer_atoms_move_out_from_slab_middle_A": [{"Co": -0.26, "O": -0.11}, {"Cu": -0.59, "Sr": -0.21}], "moment_within_spheres_of_topmost_atoms_μB": [{"Co": 2.32}, {"Co": 2.37}], "their_moment_within_spheres_in_the_crystal_μB": [{"Co": 2.37}, {"Co": 2.37}]}, "ground_state": {"method": "r²SCAN", "program": "dft", "energy_above_hull_meV_per_atom": 36, "magnetic_order": "antiferromagnetic"}, "notes_on_the_results": {"notes": ["A calculation of the band edges in HSE06 failed.", "The cut breaks 9.0 Sr–Se (3.21 Å), 4.5 Cu–Se (2.51 Å), 4.5 Sr–O (2.59 Å) and 2.3 Co–O (2.02 Å) bonds per nm², besides 4.5 Cu–Cu (2.85 Å) and 2.3 Co–Se (3.11 Å) contacts, for the two new faces together.", "The remaining notes are on the crystal's structure and ground state.", "Without a U, the gap in r²SCAN of a compound with moments on an open d shell can be several times too narrow."]}, "run_times": {"this_property": ["The learned potential PET-OMat, first guess at the structure, which DFT may not use (18 atoms): 9 s on 4 vCPUs (Intel Xeon).", "The learned potential PET-OMat, screening and relaxations of candidate slabs, 5 runs: from 45 s (at most 96 atoms, 1 face) to 2.0 min (at most 96 atoms, 9 faces) on 16 vCPUs, summing to 6.8 min.", "r²SCAN single point, 17 runs (spin-polarised): from 35 s (36 atoms, 9 k-points, cell with vacuum) to 27 min (108 atoms, 12 k-points, cell with vacuum) on 16 vCPUs (AMD EPYC), summing to 2.4 h.", "r²SCAN single point, 3 runs (18 atoms, spin-polarised): from 74 s (48 k-points) to 2.4 min (63 k-points) on 4 vCPUs (AMD EPYC), summing to 5.4 min.", "r²SCAN relaxation in a fixed cell, 8 runs (spin-polarised, cell with vacuum): from 72 s (54 atoms, 9 k-points, 4 steps) to 28 min (108 atoms, 6 k-points, 7 steps) on 16 vCPUs (AMD EPYC), summing to 77 min.", "r²SCAN single point with band energies, 4 runs (spin-polarised, cell with vacuum): from 4.3 min (54 atoms, 16 k-points, bands at 28 k-points) to 36 min (108 atoms, 12 k-points, bands at 17 k-points) on 16 vCPUs (AMD EPYC), summing to 88 min.", "r²SCAN single point with band energies (18 atoms, 36 k-points, bands at 1 k-point, spin-polarised): 29 s on 4 vCPUs (AMD EPYC).", "HSE06 single point with band energies (18 atoms, 36 k-points, bands at 2 k-points, spin-polarised): 1.9 min on 16 vCPUs (AMD EPYC).", "HSE06 single point, with its SCF unconverged, 5 runs (4 k-points, spin-polarised, cell with vacuum): from 12 min (54 atoms) to 70 min (72 atoms) on 32 vCPUs, summing to 2.5 h.", "HSE06 single point, with its SCF unconverged (36 atoms, 9 k-points, spin-polarised, cell with vacuum): 7.5 min on 16 vCPUs (AMD EPYC).", "HSE06 single point (36 atoms, 9 k-points, spin-polarised, cell with vacuum): 3.2 h on 16 vCPUs (AMD EPYC).", "HSE06 single point, unfinished (54 atoms, 4 k-points, spin-polarised, cell with vacuum): 5.0 h on 32 vCPUs (AMD EPYC).", "Together these used 379 vCPU-hours.", "These runs were for 4 cuts of its faces together."]}}